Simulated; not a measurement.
{"formula": "LiInBr2", "space_group": "Pnma", "property": "relaxed structure and formation energy", "method": {"name": "r²SCAN+rVV10", "program": "dft"}, "notes": ["A learned potential took the relaxation's first steps, and DFT finished it. No distortion of lower symmetry was looked for, except any that an order of spins or orbitals brings, so the crystal may be unstable against one.", "The hull is built from a list of measured and predicted phases of these elements, in the same method. Most of those were relaxed by a learned potential and then loosely by DFT, which in a few left the potential's cell as it was.", "A label such as Br1 counts that element's sites, in the structure's order.", "The formation energy is relative to bcc Li, fcc In and solid Br₂.", "Our list of phases has no other structure of this formula, so none was compared.", "The gap of a halide in r²SCAN+rVV10 is typically 25 to 35% too narrow, by our tests."], "caution": "Some of these results are doubtful; see the notes after them.", "values": {"formation_energy_eV_per_atom": -1.183, "energy_above_hull_meV_per_atom": 55, "cohesive_energy_eV_per_atom": 2.99, "band_gap_eV": 2.81, "gap_is_direct": false, "least_direct_gap_eV": 2.99, "density_g_per_cm3": 4.3, "volume_Å3_per_atom": 27.16, "magnetic_order": "none", "dimensions_of_bonding": 3, "is_polar": false, "nearest_neighbours_Å": {"Li–Br": 2.52, "In–Br": 3.14}, "neighbours": {"Li": "5 Br at 2.52 to 2.79 Å and 1 In at 3.47 Å [LiBr₅ square pyramid]", "In": "5 Br (1 at 3.14, 2 at 3.16 and 2 at 3.50 Å) and 1 Li at 3.47 Å [3 more Br at 3.87 to 3.89 Å]", "Br1": "3 Li (2 at 2.60 and 1 at 2.64 Å) and 1 In at 3.14 Å", "Br2": "2 Li at 2.52 and 2.79 Å (154° apart) and 4 In (2 at 3.16 and 2 at 3.50 Å)"}, "shortest_distances_of_other_pairs_Å": {"Li–Li": 3.64}, "lowest_mixture_of_other_formulas": [{"formula": "InBr", "space_group": "Cmcm", "share_of_atoms": 0.5, "formation_energy_eV_per_atom": -0.741, "structure_is_from": "the Materials Project"}, {"formula": "LiBr", "space_group": "Fm-3m", "share_of_atoms": 0.5, "formation_energy_eV_per_atom": -1.736, "structure_is_from": "the Materials Project"}], "energy_above_that_mixture_meV_per_atom": 55}, "structure": {"cell": {"a": 7.556, "b": 5.061, "c": 11.364}, "sites": [["Li", "4c", 0.0985, 0.25, 0.0945], ["In", "4c", 0.3494, 0.25, 0.8387], ["Br", "4c", 0.342, 0.25, 0.5628], ["Br", "4c", 0.4161, 0.25, 0.2196]], "relaxed_in": "r²SCAN+rVV10", "before_relaxation": {"source": "a calculated one from the Alexandria database", "space_group": "Pna2_1", "cell": {"a": 6.737, "b": 11.342, "c": 6.615}, "sites": [["Li", "4a", 0.0608, 0.1244, 0], ["In", "4a", 0.0033, 0.6252, 0.0621], ["Br", "4a", 0.0257, 0.0882, 0.6181], ["Br", "4a", 0.0706, 0.6635, 0.566]]}}, "notes_on_the_results": {"notes": ["The crystal's relaxation moved far from the starting structure.", "The crystal's relaxation began in space group Pna2_1 with 16 atoms in the primitive cell, and ended within 0.03 Å of the higher symmetry of space group Pnma.", "Through its 5 Br, Li shares faces with 2 In, edges with 2 Li, and corners with 4 Li (Li–Br–Li 154°) and 5 In. Through its 5 Br, In shares faces with 2 Li, edges with 4 In, and corners with 5 Li and 4 In (In–Br–In 169°).", "No moments survive from a start with parallel spins.", "The band gap is indirect, from the zone-boundary point k = (0, 0.5, 0) to a point near k = (0.33, 0, 0). The least direct gap lies at a point near k = (0.29, 0, 0). Here k is in the reciprocal axes of the conventional cell."], "on_the_method": {"known_error": "On compounds with a large volume per atom in our tests, it missed measured formation enthalpies by 0.06 eV per atom and volumes by 1.7% on average. Its competing phases and elements may have used any of our builds. Put on one zero, their energies agreed within 0.13 meV per atom in nine of ten, but about one magnetic run in fifty ended in another state."}}, "run_times": {"relaxation_and_ground_state": ["The learned potential PET-MAD, first guess at the structure, which DFT may not use (16 atoms): 12 s on 4 vCPUs (AMD EPYC).", "r²SCAN+rVV10 single point (16 atoms, 18 k-points, spin-polarised): 33 s on 4 vCPUs (Intel Xeon).", "r²SCAN+rVV10 relaxation, 3 runs (16 atoms): from 15 s (24 k-points, 7 steps) to 30 s (18 k-points, 15 steps) on 16 vCPUs (Intel Xeon), summing to 60 s.", "r²SCAN+rVV10 single point with band energies, 2 runs (16 atoms, 24 k-points): 9 s (bands at 25 k-points) and 11 s (bands at 63 k-points) on 16 vCPUs (Intel Xeon).", "Together these used 24 vCPU-minutes."]}}